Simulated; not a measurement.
{"formula": "Ag2CdSiSeS3", "space_group": "Cm", "property": "effective masses", "method": {"name": "r²SCAN without spin–orbit coupling or phonons, as the bare bands' conductivity masses, averaged over each edge's carriers at 300 K", "program": "The DFT code and BoltzTraP2 26.3.1", "known_error": "In our tests against HSE06 with spin–orbit coupling, r²SCAN's mean masses were 8% off for the electrons of 12 semiconductors and 13% off for the holes of nine, which were mostly too light."}, "notes": ["A carrier's mass is the harmonic mean over directions.", "The distance to the next band is the least at one k-point, among the states within 0.1 eV of the edge.", "Coordinates of k are in the reciprocal axes of the conventional cell.", "The remaining notes are on the crystal's structure and ground state.", "r²SCAN puts Cu's and Ag's filled d levels too high, so such a compound's gap is typically 0.6 to 1.1 eV too narrow, and can close."], "values": {"electron_mass_mₑ": 0.21, "electron_masses_by_direction_mₑ": {"at 2° from a": 0.19, "along b": 0.2, "at 2° from the normal to the ab plane": 0.24}, "electron_density_of_states_mass_mₑ": 0.2, "effective_density_of_conduction_states_at_300_K_per_cm3": 2.3e+18, "conduction_bottom_at": "Γ", "distance_to_the_next_conduction_band_eV": 1.58, "hole_mass_mₑ": 1.1, "hole_masses_by_direction_mₑ": {"along b": 0.56, "along a": 1.1, "normal to the ab plane": 11}, "hole_density_of_states_mass_mₑ": 2.7, "effective_density_of_valence_states_at_300_K_per_cm3": 1.1e+20, "valence_top_at": "near k = (0.93, 0, −0.28)", "distance_to_the_next_valence_band_eV": 0.45}, "structure": {"cell": {"a": 8.005, "b": 7.881, "c": 7.051, "beta": 124.03}, "sites": [["Ag", "4b", 0, 0.2283, 0], ["Cd", "2a", 0.4806, 0, 0.4857], ["Si", "2a", 0.9771, 0, 0.4824], ["Se", "2a", 0.3209, 0, 0.7286], ["S", "2a", 0.8672, 0, 0.6972], ["S", "4b", 0.3756, 0.2827, 0.2623]], "relaxed_in": "r²SCAN", "starting_structure": "a calculated one from the Open Quantum Materials Database"}, "ground_state": {"method": "r²SCAN", "program": "dft", "energy_above_hull_meV_per_atom": 25, "magnetic_order": "none"}, "run_times": {"this_property": ["r²SCAN single point with band energies, 2 runs (8 atoms, 60 k-points): 7 s (bands at 1 k-point) and 16 s (bands at 89 k-points) on 4 vCPUs (AMD EPYC).", "r²SCAN single point with band energies, 4 runs (8 atoms, 60 k-points): from 16 s (bands at 256 k-points) to 25 s (bands at 291 k-points) on 16 vCPUs, summing to 80 s.", "BoltzTraP2, band interpolation and Boltzmann transport (8 atoms, 3 bands, 596 irreducible k-points): 5 s on 4 vCPUs (AMD EPYC).", "Together these used 23 vCPU-minutes."]}}